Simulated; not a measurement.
{"formula": "UIrSn", "space_group": "P-62m", "property": "electric field gradients and quadrupole couplings", "method": {"name": "r²SCAN", "program": "our DFT code", "known_error": "In our tests on 74 crystals, none a known magnet or with a U, 83 quadrupole couplings lay typically 10% from the measured ones, but small ones can be far off, and in four salts with nearly degenerate d orbitals Fe's Mössbauer splittings were mostly 1.6 to 3 times too large."}, "notes": ["The gradients are for atoms at rest. Vzz is the tensor's principal value of largest size. A coupling is the size of eQVzz/h, for the isotope's tabulated quadrupole moment Q (Stone, IAEA, INDC(NDS)-0833, 2021). A site's number counts its element's sites in the structure's order. The gradients are calculated with harder PAW data than usual, which can change the gradients at elements other than Ir by about a tenth.", "Spin–orbit coupling is left out, which can move the gradients at and beside U, Ir and Sn. In our tests it moved some heavy elements' by next to nothing, and Bi's in Bi₂Se₃ by over half.", "The remaining notes are on the crystal's structure and ground state.", "A partly filled 5f shell has several states in r²SCAN, and a calculation can end in one that is up to 0.1 eV per atom above the lowest, with another gap and another ranking of the magnetic orders. In our tests, r²SCAN's volumes for metals with moments on uranium ran from 4% too small to 7% too large.", "DFT can miss strong correlation in the 5f bands of uranium, so the real states at the Fermi level may be quite different.", "r²SCAN can give a metal moments that are too large, or that the real one lacks, and can choose the wrong order."], "caution": "Some of these results are doubtful; see the notes after them.", "values": {"sites": {"U": {"Vzz_1e21_V_per_m2": null}, "Sn": {"Vzz_1e21_V_per_m2": -7.23, "asymmetry": 0.9}}}, "structure": {"cell": {"a": 7.409, "c": 4.064}, "sites": [["U", "3f", 0.412, 0, 0], ["Ir", "1a", 0, 0, 0], ["Ir", "2d", "1/3", "2/3", 0.5], ["Sn", "3g", 0.7474, 0, 0.5]], "relaxed_in": "r²SCAN", "starting_structure": "a calculated one from the Materials Project"}, "ground_state": {"method": "r²SCAN", "program": "our DFT code", "energy_above_hull_meV_per_atom": 0, "magnetic_order": "antiferromagnetic", "kind_of_order_is_decided_in_this_method": false}, "notes_on_the_results": {"notes": ["In 10²¹ V/m², Vzz comes out as +16.5 (asymmetry 0.46) at U. That isn't given as a value, since the f shell may be partly filled, and this calculation can't be relied on for which of its orbitals are filled.", "By Löwdin's projections, Ir1's d orbitals hold 8.04 electrons, and dxy + dx²−y² − (dxz + dyz)/2 − dz² is −0.04, with z along the axis of Vzz; Ir2's d orbitals hold 7.97 electrons, and dxy + dx²−y² − (dxz + dyz)/2 − dz² is +0.05, with z along the axis of Vzz. These counts move charge from anions to cations, so they compare only between sites with like neighbours, and to about 0.03 electron. A positive imbalance makes Vzz more positive, but uneven p orbitals, which aren't counted, often outweigh it.", "The gradient at Ir1 and Ir2 is less sure than the known error says. In our repeats of gradients over 0.3 × 10²¹ V/m² that passed our other checks, our DFT code's and VASP's sizes differed by over a quarter at 17 of 48 sites of Ni and 12 of 44 of Ir, against 4% of all others.", "At Sn, a coarser mesh of k-points may change the gradient by up to a quarter, or by 0.04 × 10²¹ V/m² where it is small.", "The gradients are those of the magnetic state, whose order, uneven filling of the orbitals or slight distortion can give a site a gradient or an asymmetry that the structure's symmetry forbids. Where it makes a site's atoms differ, the largest is given. Vzz runs from −11.0 to +16.5 at U and from −7.23 to −6.83 at Sn. An NQR line leaves out the hyperfine field of that order, which would split it.", "Where the asymmetry is near 1, Vzz's sign and axis say little.", "The remaining notes are on the crystal's structure and ground state.", "Learned potentials relaxed some other structures of this formula and put them higher, and DFT didn't calculate them, so one may still be lower.", "The ground state's moments on uranium are the spins alone, without the orbital moments that spin–orbit coupling brings. The real moments on uranium, and their order, may be quite different, and in many such metals they vanish.", "The magnetic order is undecided, since the lowest states are too close to rank with confidence.", "In its magnetic order, a distortion strains the crystal by up to 0.4% and shifts atoms by up to 0.03 Å, which is averaged out in the structure that is given."]}, "run_times": {"this_property": ["Our DFT code, r²SCAN single point with electric field gradients (18 atoms, 576 k-points, spin-polarised, 800 eV cutoff): 25 min on 32 vCPUs (AMD EPYC).", "Our DFT code, r²SCAN single point with electric field gradients (18 atoms, 240 k-points, spin-polarised, 800 eV cutoff): 10 min on 16 vCPUs (AMD EPYC).", "Our DFT code, r²SCAN single point (18 atoms, 288 k-points, spin-polarised): 4.0 min on 16 vCPUs (AMD EPYC).", "Together these used 17 vCPU-hours."]}}